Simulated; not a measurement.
{"formula": "TlCoCl4", "space_group": "P-1", "property": "magnetic ground state among collinear orders", "method": {"name": "r²SCAN+U+rVV10 (U = 2.3 eV on Co)", "program": "dft", "known_error": "On oxides and halides with a U in our tests, it told rightly whether a magnet has a net moment or is an antiferromagnet in 158 of 184, missed measured ordered moments by 0.3 μB on average, and gave an order to 10 of 11 that really have none. Its competing phases and elements may have used any of our builds. Put on one zero, their energies agreed within 0.13 meV per atom in nine of ten, but about one magnetic run in fifty ended in another state."}, "notes": ["The moments are spins alone, and a site's is that within a sphere whose radius is about 0.4 of its atom's shortest bond.", "A label such as Cl2 counts that element's sites, in the structure's order.", "The values with spin–orbit coupling rest on a further run, with no atom moved and the spins started along c. All the others leave it out.", "In our tests on five chlorides and bromides, the gap in r²SCAN with a U was up to 1.5 eV too narrow.", "With a U, an order of the d orbitals can distort a crystal far more than it really does."], "caution": "Some of these results are doubtful; see the notes after them.", "values": {"magnetic_order": "antiferromagnetic", "kind_of_order_is_decided_in_this_method": true, "net_moment_μB_per_formula_unit": 0.0, "site_moments_μB": {"Co": [2.83, -2.83], "Cl2": [0.17, -0.17], "Cl4": [0.16, -0.16], "Cl3": [0.16, -0.16], "Cl1": [0.15, -0.15]}, "with_spin_orbit": {"sizes_of_spin_moments_μB": {"Co": 2.83, "Cl": 0.16}}, "without_it_on_the_same_k_points": {"sizes_of_spin_moments_μB": {"Co": 2.83, "Cl": 0.16}}, "list_of_orders": [{"order": "the ground state's order (spins opposed in all of the Co–Co pairs at 4.73 Å, none at 5.18 Å, all at 5.96 Å and none at 6.58 Å)", "energy_meV_per_magnetic_atom": -11.8}, {"order": "spins opposed in none of the Co–Co pairs at 4.73 Å, none at 5.18 Å, all at 5.96 Å and all at 6.58 Å", "energy_meV_per_magnetic_atom": -11.1}, {"order": "spins opposed in all of the Co–Co pairs at 4.73 Å, all at 5.18 Å, all at 5.96 Å and none at 6.58 Å", "energy_meV_per_magnetic_atom": -9.9}, {"order": "spins opposed in none of the Co–Co pairs at 4.73 Å, all at 5.18 Å, none at 5.96 Å and none at 6.58 Å", "energy_meV_per_magnetic_atom": -9.0}, {"order": "parallel spins", "energy_meV_per_magnetic_atom": 0}]}, "structure": {"cell": {"a": 6.583, "b": 7.002, "c": 7.815, "alpha": 92.43, "beta": 108.18, "gamma": 101.63}, "sites": [["Tl", "2i", 0.0313, 0.2528, 0.2513], ["Co", "2i", 0.4123, 0.2452, 0.7629], ["Cl", "2i", 0.2308, 0.6716, 0.1547], ["Cl", "2i", 0.2761, 0.9917, 0.5577], ["Cl", "2i", 0.2928, 0.1519, 0.9837], ["Cl", "2i", 0.2962, 0.4971, 0.6447]], "relaxed_in": "r²SCAN+U+rVV10 (U = 2.3 eV on Co)", "starting_structure": "a calculated one from the Alexandria database"}, "ground_state": {"method": "r²SCAN+U+rVV10", "program": "dft", "energy_above_hull_meV_per_atom": 160}, "notes_on_the_results": {"notes": ["By their coarse meshes of k-points, the list's energies can be several meV off.", "The crystal's relaxation began in space group C2/c with 12 atoms in the primitive cell, and didn't keep that symmetry.", "Spins are opposed in all of the Co–Co pairs at 4.73 Å and in none at 5.18 Å. The spins form alternating (011) layers, 4.7 Å apart.", "This is the lowest state found from 33 collinear starts. The list's distances and energies, per Co, are from rougher runs with fewer k-points, on one structure close to the final one. With the two compared states relaxed and with the full k-points, this state lies 10.8 meV per Co below parallel spins. The list leaves out further states, from −8.6 up.", "Parallel spins gain 89 meV per Co by a distortion that changes the crystal's symmetry, to which an opposed order led, and the comparison allows for that.", "The electrons with a U may settle in several states, and this is the lowest that a search found in this cell. The orbitals with a U have less symmetry than the starting structure, and the atoms were free to follow."]}}